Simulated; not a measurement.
{"formula": "VO(PO4)", "space_group": "Cc", "property": "infrared spectrum", "method": {"name": "r²SCAN, from the harmonic vibrations at Γ and the Born charges", "program": "dft", "known_error": "In our tests of r²SCAN on 200 measured infrared and Raman lines of 41 crystals, half of the frequencies were within 1.6% and nine in ten within 7%, soft ones worst, but no intensity was compared with a measurement."}, "notes": ["By symmetry, the optical modes are 19A′ + 20A″, seen in both Raman and infrared spectra.", "Only a few kinds of bond are examined in naming a mode's motion, so it may also stretch others.", "The lines are at their harmonic, transverse frequencies. Stability away from Γ wasn't calculated. Intensities are areas, averaged over directions and for a mole of the formula as it's written. A relative one has the largest as 100. Brackets give the direction of the field that is absorbed. Only the main shares of the kinetic energy are given.", "The remaining notes are on the crystal's structure and ground state.", "In our tests on thirteen oxides of pentavalent V, the gap in r²SCAN was from 13% narrower than the measured one to 30% wider, and more often wider."], "structure": {"cell": {"a": 7.241, "b": 6.946, "c": 7.253, "beta": 116.2}, "sites": [["V", "4a", 0, 0.2308, 0], ["P", "4a", 0.2084, 0.3753, 0.7094], ["O", "4a", 0.0482, 0.4936, 0.0433], ["O", "4a", 0.0989, 0.2445, 0.7983], ["O", "4a", 0.1932, 0.1548, 0.1932], ["O", "4a", 0.3059, 0.2461, 0.6056], ["O", "4a", 0.3739, 0.4956, 0.8789]], "relaxed_in": "r²SCAN", "starting_structure": "a calculated one from the Materials Project"}, "values": {"infrared_active_lines": 39, "strongest_line_cm-1": 1003, "its_intensity_km_per_mol": 2432, "total_intensity_km_per_mol": 10595, "highest_polar_longitudinal_frequency_cm-1": 1202, "lines": [{"frequency_cm-1": 107, "symmetry": "A″ (∥ b)", "relative_intensity": 0, "raman_active": true, "kinetic_energy": "O 89%"}, {"frequency_cm-1": 130, "symmetry": "A″ (∥ b)", "relative_intensity": 0, "raman_active": true, "kinetic_energy": "O 81%"}, {"frequency_cm-1": 150, "symmetry": "A′ (⊥ b)", "relative_intensity": 0, "raman_active": true, "kinetic_energy": "O 60%, V 37%"}, {"frequency_cm-1": 156, "symmetry": "A″ (∥ b)", "relative_intensity": 0, "raman_active": true, "kinetic_energy": "O 67%, V 28%"}, {"frequency_cm-1": 165, "symmetry": "A′ (⊥ b)", "relative_intensity": 0, "raman_active": true, "kinetic_energy": "O 87%"}, {"frequency_cm-1": 193, "symmetry": "A″ (∥ b)", "relative_intensity": 0, "raman_active": true, "kinetic_energy": "O 76%, V 16%"}, {"frequency_cm-1": 224, "symmetry": "A″ (∥ b)", "relative_intensity": 0, "raman_active": true, "kinetic_energy": "O 66%, V 31%"}, {"frequency_cm-1": 232, "symmetry": "A′ (⊥ b)", "relative_intensity": 3, "raman_active": true, "kinetic_energy": "O 88%"}, {"frequency_cm-1": 246, "symmetry": "A′ (⊥ b)", "relative_intensity": 2, "raman_active": true, "kinetic_energy": "O 88%"}, {"frequency_cm-1": 289, "symmetry": "A″ (∥ b)", "relative_intensity": 14, "raman_active": true, "kinetic_energy": "O 57%, V 42%"}, {"frequency_cm-1": 292, "symmetry": "A′ (⊥ b)", "relative_intensity": 5, "raman_active": true, "kinetic_energy": "O 81%"}, {"frequency_cm-1": 298, "symmetry": "A′ (⊥ b)", "relative_intensity": 3, "raman_active": true, "kinetic_energy": "O 74%, V 16%"}, {"frequency_cm-1": 312, "symmetry": "A″ (∥ b)", "relative_intensity": 0, "raman_active": true, "kinetic_energy": "O 84%"}, {"frequency_cm-1": 329, "symmetry": "A′ (⊥ b)", "relative_intensity": 20, "raman_active": true, "kinetic_energy": "O 57%, V 41%"}, {"frequency_cm-1": 340, "symmetry": "A″ (∥ b)", "relative_intensity": 0, "raman_active": true, "kinetic_energy": "O 89%"}, {"frequency_cm-1": 351, "symmetry": "A′ (⊥ b)", "relative_intensity": 36, "raman_active": true, "kinetic_energy": "O 59%, V 34%"}, {"frequency_cm-1": 366, "symmetry": "A′ (⊥ b)", "relative_intensity": 30, "raman_active": true, "kinetic_energy": "O 76%"}, {"frequency_cm-1": 378, "symmetry": "A″ (∥ b)", "relative_intensity": 11, "raman_active": true, "kinetic_energy": "O 81%"}, {"frequency_cm-1": 426, "symmetry": "A′ (⊥ b)", "relative_intensity": 0, "raman_active": true, "kinetic_energy": "O 94%"}, {"frequency_cm-1": 429, "symmetry": "A″ (∥ b)", "relative_intensity": 1, "raman_active": true, "kinetic_energy": "O 79%"}, {"frequency_cm-1": 450, "symmetry": "A′ (⊥ b)", "relative_intensity": 0, "raman_active": true, "kinetic_energy": "O 96%"}, {"frequency_cm-1": 458, "symmetry": "A″ (∥ b)", "relative_intensity": 4, "raman_active": true, "kinetic_energy": "O 55%, V 42%"}, {"frequency_cm-1": 470, "symmetry": "A″ (∥ b)", "relative_intensity": 15, "raman_active": true, "kinetic_energy": "O 80%, V 17%"}, {"frequency_cm-1": 545, "symmetry": "A″ (∥ b)", "relative_intensity": 0, "raman_active": true, "kinetic_energy": "O 61%, P 39%"}, {"frequency_cm-1": 567, "symmetry": "A′ (⊥ b)", "relative_intensity": 4, "raman_active": true, "kinetic_energy": "O 46%, P 34%, V 20%"}, {"frequency_cm-1": 589, "symmetry": "A′ (⊥ b)", "relative_intensity": 1, "raman_active": true, "kinetic_energy": "O 73%, P 24%"}, {"frequency_cm-1": 614, "symmetry": "A″ (∥ b)", "relative_intensity": 2, "raman_active": true, "kinetic_energy": "O 63%, P 29%"}, {"frequency_cm-1": 634, "symmetry": "A′ (⊥ b)", "relative_intensity": 0, "raman_active": true, "kinetic_energy": "O 60%, P 25%"}, {"frequency_cm-1": 640, "symmetry": "A″ (∥ b)", "relative_intensity": 0, "raman_active": true, "kinetic_energy": "O 64%, P 28%"}, {"frequency_cm-1": 927, "symmetry": "A′ (⊥ b)", "relative_intensity": 40, "raman_active": true, "kinetic_energy": "O 62%, P 37%", "motion": "stretches P–O"}, {"frequency_cm-1": 939, "symmetry": "A″ (∥ b)", "relative_intensity": 42, "raman_active": true, "kinetic_energy": "O 62%, P 37%", "motion": "stretches P–O"}, {"frequency_cm-1": 977, "symmetry": "A′ (⊥ b)", "relative_intensity": 32, "raman_active": true, "kinetic_energy": "O 64%, P 35%", "motion": "stretches P–O"}, {"frequency_cm-1": 988, "symmetry": "A″ (∥ b)", "relative_intensity": 50, "raman_active": true, "kinetic_energy": "O 62%, P 37%", "motion": "stretches P–O"}, {"frequency_cm-1": 1003, "symmetry": "A′ (⊥ b)", "relative_intensity": 100, "raman_active": true, "kinetic_energy": "O 61%, P 38%", "motion": "stretches P–O"}, {"frequency_cm-1": 1010, "symmetry": "A′ (⊥ b)", "relative_intensity": 17, "raman_active": true, "kinetic_energy": "O 76%, V 22%", "motion": "stretches V–O"}, {"frequency_cm-1": 1038, "symmetry": "A″ (∥ b)", "relative_intensity": 0, "raman_active": true, "kinetic_energy": "O 82%", "motion": "stretches V–O and P–O"}, {"frequency_cm-1": 1069, "symmetry": "A″ (∥ b)", "relative_intensity": 0, "raman_active": true, "kinetic_energy": "O 82%, V 15%", "motion": "stretches V–O and P–O"}, {"frequency_cm-1": 1073, "symmetry": "A′ (⊥ b)", "relative_intensity": 2, "raman_active": true, "kinetic_energy": "O 98%", "motion": "stretches P–O"}, {"frequency_cm-1": 1160, "symmetry": "A″ (∥ b)", "relative_intensity": 0, "raman_active": true, "kinetic_energy": "O 70%, P 26%", "motion": "stretches P–O"}]}, "ground_state": {"method": "r²SCAN", "program": "dft", "energy_above_hull_meV_per_atom": 0, "magnetic_order": "none"}, "notes_on_the_results": {"notes": ["The Born charges, as means over directions and each element's atoms, are 5.13 for V, 5.26 for P and −2.08 for O. A line's dipole needn't follow from the mean Born charges, since their principal values run from 3.19 to 6.75 for V and from −4.93 to −0.41 for O."]}, "run_times": {"this_property": ["r²SCAN DFPT Γ-point phonons, permittivity and Born charges with their ground state (14 atoms, 96 k-points, further k-points of its own for the field's response): 2.8 min on 4 vCPUs (Intel Xeon 6975P-C)."]}}